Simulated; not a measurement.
{"formula": "Tl4Ce3NpS8", "space_group": "R-3m", "property": "effective masses", "method": {"name": "r²SCAN+rVV10 without spin–orbit coupling or phonons, as the bare bands' conductivity masses, averaged over each edge's carriers at 300 K", "program": "The DFT code and BoltzTraP2 26.3.1"}, "notes": ["A carrier's mass is the harmonic mean over directions.", "The distance to the next band is the least at one k-point, among the states within 0.1 eV of the edge.", "A density-of-states mass is that of one band with both spins which would hold as many carriers.", "Spin–orbit coupling splits a degenerate valence top, and can make the holes' density-of-states mass lighter.", "The moments are held in their order, which a real crystal may have lost at 300 K. Another order, even of nearly the same energy, can halve or double a heavy mass.", "Values are capped at 50 mₑ. A heavier mass is only rough, and the interpolation's noise can make it far too light.", "The calculated cell is nearly 4 copies of a smaller one. That folds the bands, so the next band can be the same one, brought from another wavevector.", "In reality an actinide's 5f bands are much changed by spin–orbit coupling and by correlation, which are left out, so the figures for any edge that is made of them are only a rough guide.", "The remaining notes are on the crystal's structure and ground state.", "r²SCAN leaves the 4f electron of trivalent Ce at the Fermi level, which can make an insulator a metal. A partly filled 4f shell has several states in r²SCAN, and a calculation can end in one that is up to 0.1 eV per atom above the lowest.", "A partly filled 5f shell has several states in r²SCAN, and a calculation can end in one that is up to 0.1 eV per atom above the lowest, with another gap and another ranking of the magnetic orders.", "The ground state's moments on neptunium are the spins alone, without the orbital moments that spin–orbit coupling brings. The real moments on neptunium, and their order, may be quite different, or they may vanish.", "r²SCAN puts the filled 5f levels of neptunium too high and the empty ones too low, so the real gap may be much wider than r²SCAN's.", "With spin–orbit coupling a gap in r²SCAN+rVV10 is usually too narrow, so it needn't be nearer the real one than the gap without.", "r²SCAN+rVV10 can choose the wrong magnetic order, or give one to a crystal that really has none."], "caution": "Some of these results are doubtful; see the notes after them.", "values": {"electron_mass_mₑ": 7.1, "electron_masses_by_direction_mₑ": {"in the ab plane": 7.7, "along c": 6.1}, "electron_density_of_states_mass_mₑ": 11, "effective_density_of_conduction_states_at_300_K_per_cm3": 8.7e+20, "distance_to_the_next_conduction_band_of_its_spin_eV": 0.0, "distance_to_the_conduction_bottom_of_the_other_spin_eV": 0.23, "hole_mass_mₑ": "over 50", "hole_masses_by_direction_mₑ": {"in the ab plane": "over 50", "along c": "over 50"}, "hole_density_of_states_mass_mₑ": 20, "effective_density_of_valence_states_at_300_K_per_cm3": 2.3e+21, "distance_to_the_next_valence_band_of_its_spin_eV": 0.0, "distance_to_the_valence_top_of_the_other_spin_eV": 0.43}, "structure": {"cell": {"a": 8.356, "c": 22.13}, "sites": [["Tl", "3a", 0, 0, 0], ["Tl", "9e", 0.5, 0, 0], ["Ce", "9d", 0.5, 0, 0.5], ["Np", "3b", 0, 0, 0.5], ["S", "6c", 0, 0, 0.2357], ["S", "18h", 0.1648, 0.8352, 0.5683]], "relaxed_in": "r²SCAN+rVV10", "starting_structure": "a calculated one from the Alexandria database"}, "ground_state": {"method": "r²SCAN+rVV10", "program": "dft", "energy_above_hull_meV_per_atom": 1, "magnetic_order": "ferrimagnetic", "kind_of_order_is_decided_in_this_method": false}, "notes_on_the_results": {"notes": ["Two bands of one spin meet at the conduction bottom, to within 5 meV.", "Holes: 100 mₑ in the ab plane and 170 along c, with a harmonic mean of 120. Their density-of-states mass, that of one band with both spins which would hold as many carriers as all their valleys do, is 20.3 mₑ. Two bands of one spin meet at the edge, to within 5 meV. The other spin's edge lies about 0.43 eV lower.", "The gap of these bands, 0.84 eV, is well under HSE06's, 2.35, so their edges may be other states than the real ones, or have other shapes.", "The conduction band may be cerium's 4f, which r²SCAN misplaces.", "The remaining notes are on the crystal's structure and ground state.", "The magnetic order is undecided, since the states that were compared may fill their orbitals differently."], "on_the_method": {"known_error": "We have no test on magnets or on bands as narrow as its electrons' and holes', whose masses depend strongly on the functional, and whose real carriers often hop as small polarons."}}, "run_times": {"this_property": ["r²SCAN+rVV10 single point with band energies, 4 runs (16 atoms, 96 k-points, spin-polarised): from 2.5 min (bands at 39 k-points) to 4.7 min (bands at 320 k-points) on 16 vCPUs (Intel Xeon), summing to 15 min.", "BoltzTraP2, band interpolation and Boltzmann transport (16 atoms, 23 bands, 270 irreducible k-points): 6 s on 4 vCPUs (AMD EPYC).", "Together these used 3.9 vCPU-hours."]}}